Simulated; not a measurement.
{"formula": "VSi2", "space_group": "P6_422", "property": "the elastic constants, and the bulk, shear and Young's moduli, in a hybrid", "method": {"name": "small strains in a hybrid, starting from the crystal as relaxed in r²SCAN0", "program": "dft", "run_in": "r²SCAN0", "in_general": "The crystal is strained slightly along each independent direction, in the hybrid that relaxed it and its own magnetic order. Each cell's atoms are relaxed on a coarse k-mesh, and r²SCAN's change of stress on a fine one corrects for that, except in a magnetic or correlated insulator, or where a strain nearly closes r²SCAN's gap. The moduli are Hill's means at 0 K. The DFT code relaxes the crystal and each strained cell's atoms, and gives the stresses. Our own scripts combine them and fit the constants."}, "caution": "Some of these results are doubtful; see the notes after them.", "values": {"bulk_modulus_in_GPa": 207, "shear_modulus_in_GPa": 185, "Young's_modulus_in_GPa": 428}, "structure": {"cell": {"a": 4.494, "c": 6.278}, "sites": [["V", "3c", 0.5, 0, 0], ["Si", "6i", 0.1631, 0.3262, 0]], "relaxed_in": "r²SCAN0", "starting_structure": "a measured one from the Crystallography Open Database"}, "notes_on_the_results": {"notes": ["The DFT code strained the relaxed crystal in r²SCAN0. Its largest moment is 0.32 μB. Its stresses are corrected for a coarse k-mesh by runs of r²SCAN. r²SCAN has next to no gap there, so that correction is rough. With unscreened exchange a metal's shear constants may be further off. HSE06 is poor for d metals. In a magnetic alloy or element, r²SCAN0 has several states of the d orbitals, and one of lower symmetry may lie below this one. In our tests in HSE06 one did in four of eight such metals, by 0.04 to 0.21 eV per atom.", "Elastic constants in GPa (atoms relaxed under strains of about 2%, x along a and y in the plane of a and b): C₁₁ = 456, C₁₂ = 65.3, C₁₃ = 79.8, C₃₃ = 501, C₄₄ = 169.", "A polycrystal, by Hill's mean: bulk modulus 207 GPa, shear modulus 185 GPa, Young's modulus 428 GPa, Poisson's ratio 0.16.", "With 245 k-points on the coarse mesh in place of 144, the bulk and shear moduli are 194 and 178 GPa, and single strains' stiffnesses move by up to 10%.", "Held at the hybrid's lattice and not its own, and with its atoms relaxed, r²SCAN gives a bulk modulus of 209 GPa and a shear modulus of 172 GPa."], "on_the_method": {"caveats": ["The DFT code strained the relaxed crystal in r²SCAN0. Its largest moment is 0.32 μB. Its stresses are corrected for a coarse k-mesh by runs of r²SCAN.", "With 245 k-points on the coarse mesh in place of 144, the bulk and shear moduli are 194 and 178 GPa, and single strains' stiffnesses move by up to 10%.", "r²SCAN has next to no gap there, so that correction is rough. With unscreened exchange a metal's shear constants may be further off. HSE06 is poor for d metals. In a magnetic alloy or element, r²SCAN0 has several states of the d orbitals, and one of lower symmetry may lie below this one. In our tests in HSE06 one did in four of eight such metals, by 0.04 to 0.21 eV per atom."]}}, "run_times": {"this_calculation": ["r²SCAN relaxation in a fixed cell for the elastic constants, 10 runs (9 atoms, 1,521 k-points, spin-polarised): from 32 s (3 steps) to 7.6 min (5 steps) on 16 vCPUs, summing to 26 min.", "r²SCAN0 relaxation in a fixed cell for the elastic constants, 5 runs (9 atoms, 144 k-points, spin-polarised): from 4.0 min (6 steps) to 12 min (5 steps) on 16 vCPUs, summing to 36 min.", "r²SCAN single point for the elastic constants, 18 runs (9 atoms, spin-polarised): from 20 s (144 k-points) to 69 s (245 k-points) on 4 vCPUs (AMD EPYC), summing to 11 min.", "r²SCAN single point for the elastic constants, 10 runs (9 atoms, 1,521 k-points, spin-polarised): 24 s to 2.1 min each on 16 vCPUs, summing to 11 min.", "r²SCAN0 single point for the elastic constants, 5 runs (9 atoms, 245 k-points, spin-polarised): 4.2 to 16 min each on 16 vCPUs, summing to 54 min.", "Together these used 35 vCPU-hours."]}}